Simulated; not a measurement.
{"property": "adsorption energy", "adsorbate": "BF3", "adsorbate_name": "boron trifluoride", "adsorbate_formula": "BF3", "surface": "bare C54-TiSi₂(001)", "series": ["Adsorption of compounds of B on bare C54-TiSi₂(001), changing the ligands", "Adsorption of the compounds MF3 on bare C54-TiSi₂(001), changing the central atom M", "Adsorption of BF3 on bare silicides and aluminides, changing the compound"], "definition": "The energy of the slab with one adsorbate, less those of the relaxed clean slab and the free adsorbate, so that a negative one means binding. It has no zero-point, thermal or spin–orbit term.", "method": "Plane-wave PAW DFT, with a dipole correction and Gaussian smearing of 0.2 eV, extrapolated to none. r²SCAN+rVV10 relaxed the slabs at a cutoff of 570 eV with a shifted 2×2 mesh, and their energies are single points with a Γ-centred 3×3 mesh. rev-vdW-DF2, vdW-DF2 and optB88-vdW each relaxed the lowest structure and its references again, with no search of its own (so a looser form may be lower in it) and with the slab scaled to its own lattice, at 510 eV (570 for vdW-DF2 and optB88-vdW). The free adsorbate is in a box, at Γ with 0.01 eV of smearing. The DFT code's cutoffs are the middle of a smooth edge, and its single points have its search for lower electronic states. The slab's runs have no spin.", "slab": "The slab was cut from the bulk crystal, with 4 atomic layers. The lowest 2 are held at the bulk's places. Its cell has 32 Ti and 64 Si, and one adsorbate on one side, which is 0.64 per nm².", "search": "The learned potential PET-MAD with D3 and another learned potential proposed poses from 208 starts and 48 further moves. DFT took a few steps in 10 trials, and went on to relax 3. The search was for the whole molecule, and didn't look for its reactions, whose products may lie much lower. Starts were put in contact, so a barrier may lie between the gas and a structure here.", "known_errors": "This sort of face wasn't checked against measurements. On others r²SCAN+rVV10 mostly bound small adsorbates too strongly, with mean errors of 23% for atoms, radicals and CO on bare metals, 31% for other molecules there and 41% on bare conducting compounds. Against the RPA on its own structures, on Cu, Ru, Mo and TiN, r²SCAN+rVV10 bound molecules more strongly by 0.42 eV on average (44%, in 38 cases), and atoms and radicals by 0.45 eV (12%, in 17). rev-vdW-DF2 did so by 21% and 13%. In 70 random cases, two searches that were at least as thorough as this one differed by over 0.05 eV in five (by up to 1.2 eV, or about 50%), and in a sixth only one of them found a minimum with the molecule whole. So a lower structure is missed in a few per cent or more. In 25 cases, 1.3 to 2 times the area moved the energy by 0.02 eV on average (1%), and 0.19 at most. On ten metallic faces two more held layers moved CO's and O's energies by 0.06 eV on average (2%), and by 0.13 at most.", "notes": ["This four-layer slab takes a slight (2×1) distortion, which is calculated and not a measured one.", "The energies here count from a higher, metastable form."], "adsorption_energy_eV": {"r²SCAN+rVV10": -1.17, "rev-vdW-DF2": -1.04, "vdW-DF2": null, "optB88-vdW": -1.11}, "why_null": {"vdW-DF2": "The slab doesn't keep its form in that functional, where atoms of the clean one moved by up to 1.1 Å."}, "agreement": "The 3 functionals agree on the sign. They span 0.13 eV, or 11% of r²SCAN+rVV10's value.", "log10_of_the_desorption_rate_per_s": {"about": "Only an estimate, which takes the binding energy for the barrier. Its prefactor of 1e16 per second is assumed, and could be off by two or three powers of ten. Each 0.1 eV of error in the energy is about another, and r²SCAN+rVV10 mostly binds too strongly, so the true rate is probably higher, and may lie outside the range. A reaction may come first.", "150 °C": {"r²SCAN+rVV10": 2, "range_over_the_functionals": [2, 4]}, "300 °C": {"r²SCAN+rVV10": 6, "range_over_the_functionals": [6, 7]}}, "in_r²SCAN+rVV10": {"geometry": {"about": "A bond here is a distance within 0.4 Å of the sum of two covalent radii, or 0.3 Å with H.", "binding": "2 of its F are each bonded to 1 Ti of the surface; its B is bonded to 1 Si of the surface.", "bonds_to_the_surface": {"adsorbate F (which had bonds to 1 B) to surface Ti": {"ang": [2.19, 2.2], "bond_index_ICOBI": [0.22, 0.22]}, "adsorbate B (which had bonds to 3 F) to surface Si": {"ang": [2.06], "bond_index_ICOBI": [0.78]}}, "height_of_its_lowest_B_over_the_outermost_Si_and_Ti_ang": 1.97, "its_most_changed_bonds_free_and_adsorbed_ang": {"B–F": [[1.311, 1.49], [1.311, 1.483], [1.311, 1.347]]}, "angles_free_and_adsorbed_deg": {"at its bonded B": [[120.0, 120.0, 120.0], [107.9, 108.6, 108.7]]}, "largest_move_in_the_slab_but_for_H_ang": {"Ti": 0.17}, "shortest_distance_to_its_periodic_images_ang": 10.32}, "parts_of_the_energy_eV": {"straining_the_slab": 0.29, "straining_the_adsorbate": 2.59, "joining_the_two_in_those_shapes": -4.05}, "rVV10's_term_within_the_whole_eV": -0.21, "bader_charges_e": {"net_on_the_adsorbate's_atoms": -1.23, "at_its_closest_bonds_before_and_after": {"adsorbate F (which had bonds to 1 B)": [-0.84, -0.85], "surface Ti": [1.23, 1.35], "adsorbate B (which had bonds to 3 F)": [2.51, 1.33], "surface Si": [-0.66, 0.02]}}, "dipole_of_the_free_adsorbate_debye": 0.0, "work_function_clean_and_covered_eV": [3.84, 4.31], "d_band_centre_of_the_clean_site_from_the_fermi_level_eV": {"Ti": 0.96}, "vibrations": {"about": "Harmonic and unscaled. The slab is fixed but for atoms bonded to the adsorbate (unless 6.5 or more times as heavy as their partner), so some modes are partly the slab's. The zero-point change is with all of it fixed. The adsorbed list has only modes with over 12% of their kinetic energy on the adsorbate. Modes against the surface are rough, and those under 100 cm⁻¹ aren't listed.", "free_per_cm": [1465, 1461, 886, 684, 477, 476], "adsorbed_per_cm": [1182, 781, 741, 584, 432, 427, 377, 288, 269, 252, 176, 167, 152, 111], "change_of_zero_point_energy_on_adsorption_eV": -0.02}, "other_relaxed_structures": [{"binding": "2 of its F are each bonded to 1 Ti of the surface; its B is bonded to 1 Si of the surface. Within the slab 3 Si–Si and 2 Si–Ti bonds opened and 1 Si–Ti and 2 Si–Si bonds formed.", "closest_bonds": ["adsorbate F (which had bonds to 1 B) to surface Ti, 2.15 Å", "adsorbate F (which had bonds to 1 B) to surface Ti, 2.22 Å"], "energy_from_the_same_zero_eV": -1.16}, {"binding": "1 of its F is bonded to 1 Ti of the surface; its B is bonded to 1 Si of the surface.", "closest_bonds": ["adsorbate F (which had bonds to 1 B) to surface Ti, 2.03 Å", "adsorbate B (which had bonds to 3 F) to surface Si, 2.12 Å"], "energy_from_the_same_zero_eV": -1.0}], "structure": {"about": "In Å, from the slab's nearest atom, with z along the outward normal.", "cell_ang": [[12.547, 0.0, 0.0], [-1.763, 12.492, 0.0], [0.0, 0.0, 23.0]], "adsorbate": ["B 0.30 -0.79 1.88", "F -0.54 -2.02 1.91", "F 0.01 -0.05 2.96", "F 1.72 -1.20 1.94"], "nearest_atoms_of_the_slab": ["Si 0.00 0.00 0.00", "Ti 2.68 -0.79 0.02", "Ti -1.61 -2.35 0.03", "Si 1.06 -3.11 -0.27", "Si 3.60 -3.22 -0.13", "Si -2.52 0.15 -0.12", "Si -0.80 -5.03 -0.06", "Si 1.80 1.93 -0.06", "Ti -0.91 2.44 -0.14", "Ti 0.52 -1.53 -2.15"]}}, "as_the_other_functionals_relaxed_it": {"rev-vdW-DF2": {"lattice_longer_by_percent": 0.6, "bond_from_its_F_to_Ti_ang": 2.21}, "optB88-vdW": {"lattice_longer_by_percent": 1.0, "bond_from_its_F_to_Ti_ang": 2.21}}, "orbital_levels_from_the_vacuum_eV": {"about": "An empty level within 1.2 eV of the vacuum is left out.", "r²SCAN+rVV10": {"free_adsorbate": {"highest_filled": -10.54}}}, "runs_below": "They are those on the slab with its adsorbate, and any that ran out of memory. The references' had like inputs, and are left out with their warnings. The first steps were stopped after six on purpose, which the DFT code can call a failure.", "run_times": ["relaxations with a learned potential, and not DFT (100 atoms): 14 s on one shared H100.", "search for poses with the learned potential PET-MAD-S 1.6.0 and D3 (100 atoms): 1,063 s on 16 vCPUs (AMD EPYC).", "r²SCAN+rVV10 first steps from several poses in the DFT code, 3 runs (100 atoms): 563 to 1,104 s each on 8 vCPUs (AMD EPYC, Intel Xeon).", "r²SCAN+rVV10 relaxation (100 atoms): 172 s on 8 vCPUs (AMD EPYC).", "r²SCAN+rVV10 forces at displaced structures, for vibrations, in the DFT code (100 atoms): 4,679 s on 8 vCPUs (Intel Xeon).", "run in the DFT code that needed more memory, 2 runs: 457 to 597 s each on 8 vCPUs (AMD EPYC).", "r²SCAN+rVV10 single point (100 atoms): 408 s on 16 vCPUs (AMD EPYC).", "r²SCAN+rVV10 single point, 2 runs (100 atoms): 416 to 546 s each on 8 vCPUs (AMD EPYC, Intel Xeon).", "rev-vdW-DF2 relaxation (100 atoms): 196 s on 8 vCPUs (Intel Xeon).", "rev-vdW-DF2 single point (100 atoms): 95 s on 8 vCPUs (AMD EPYC).", "vdW-DF2 relaxation (100 atoms): 1,840 s on 8 vCPUs (Intel Xeon).", "vdW-DF2 single point (100 atoms): 132 s on 8 vCPUs (AMD EPYC).", "optB88-vdW relaxation (100 atoms): 286 s on 8 vCPUs (AMD EPYC).", "optB88-vdW single point (100 atoms): 150 s on 8 vCPUs (AMD EPYC)."]}